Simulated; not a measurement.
{"material": "amorphous Ge₂₃Sb₂₃Se₅₄", "nominal_atomic_percent": {"Ge": 23.0, "Sb": 23.0, "Se": 54.0}, "how_its_cells_were_made": "A learned potential (a NEP) cooled 6 melts of about 100 atoms (starting temperature 1200 K) at 0.7 K/ps, under 0.3 GPa, and another, PET-MAD, annealed them. VASP, in r²SCAN+rVV10 without spin, then relaxed each glass's atoms and volume at 0 K. The melts were cooled under a load, which was chosen to bring six trial glasses near their measured densities. So fast a quench leaves more disorder than a real glass has, and the composition may really crystallise or unmix.", "cell": "Number 6 of 6. One cell's values scatter about the glass's.", "atoms_in_the_cell": {"Ge": 24, "Sb": 24, "Se": 56}, "structure": {"method": "A learned potential's quench, last relaxed in r²SCAN+rVV10 by our DFT code.", "cubic_cell_side_angstrom": 14.434, "positions_angstrom": {"Ge": [[10.49, 10.18, 3.6], [11.86, 14.14, 13.84], [3.21, 3.62, 11.99], [10.83, 4.41, 10.58], [11.06, 2.01, 11.4], [0.82, 9.79, 12.75], [4.25, 2.84, 5.48], [2.6, 5.61, 6.69], [10.97, 13.9, 5.21], [10.27, 4.02, 8.12], [7.62, 0.41, 5.24], [9.08, 8.83, 8.49], [0.52, 7.14, 0.99], [7.16, 3.04, 10.58], [4.72, 10.95, 0.63], [9.16, 0.37, 11.79], [2.58, 8.07, 12.27], [3.67, 11.46, 11.64], [3.94, 1.66, 8.91], [2.66, 2.93, 1.68], [12.13, 9.87, 1.7], [13.5, 6.85, 4.29], [8.16, 9.72, 1.06], [14.28, 1.11, 1.94]], "Sb": [[5.2, 11.19, 7.89], [9.14, 11.03, 11.62], [8.42, 2.76, 0.08], [2.36, 6.42, 10.19], [0.98, 0.5, 11.86], [9.46, 6.38, 1.83], [4.44, 13.78, 4.49], [5.84, 1.37, 0.37], [4.8, 8.27, 1.25], [1.99, 10.03, 5.87], [1.33, 12.19, 2.21], [5.48, 6.26, 4.01], [0.24, 4.12, 9.77], [13.76, 1.29, 5.95], [2.69, 5.25, 3.96], [11.83, 10.37, 10.48], [7.89, 2.77, 3.81], [9.54, 6.09, 12.27], [13.12, 3.59, 2.11], [4.76, 7.0, 7.75], [10.82, 6.69, 6.21], [12.23, 0.23, 9.66], [0.1, 7.93, 9.08], [11.49, 9.58, 5.96]], "Se": [[7.57, 9.47, 10.17], [6.76, 12.73, 4.43], [11.08, 8.03, 9.45], [10.72, 5.04, 14.34], [8.39, 6.98, 7.19], [9.29, 14.27, 6.85], [5.14, 8.32, 5.53], [8.68, 2.22, 8.96], [5.5, 1.89, 2.96], [0.74, 4.55, 0.81], [12.82, 13.65, 1.53], [3.28, 6.78, 14.21], [0.64, 3.11, 12.2], [0.42, 0.44, 9.33], [1.35, 11.45, 11.11], [9.2, 13.13, 10.06], [4.6, 9.34, 12.03], [4.96, 12.65, 10.05], [6.98, 11.72, 0.56], [3.58, 9.29, 8.53], [13.98, 4.34, 4.43], [6.98, 7.96, 14.36], [3.77, 12.68, 13.69], [5.92, 4.63, 6.05], [8.24, 9.28, 3.39], [12.53, 7.31, 2.0], [0.16, 10.94, 4.13], [13.03, 9.02, 12.43], [3.54, 1.19, 11.48], [12.76, 13.0, 11.99], [9.51, 13.66, 13.9], [10.07, 12.57, 3.44], [2.48, 3.22, 7.38], [0.18, 10.17, 7.69], [1.24, 9.96, 0.65], [4.38, 3.53, 14.34], [3.15, 12.38, 6.6], [5.55, 0.88, 6.6], [10.29, 9.67, 0.04], [3.79, 11.42, 2.89], [5.19, 3.72, 9.48], [10.19, 5.21, 4.09], [6.8, 0.99, 11.8], [1.5, 7.52, 3.41], [12.08, 2.03, 13.58], [7.23, 4.84, 12.15], [12.4, 2.68, 8.21], [9.51, 10.73, 7.19], [12.86, 13.29, 6.48], [7.41, 4.67, 1.57], [11.66, 1.65, 4.45], [1.71, 0.97, 0.44], [0.27, 6.19, 7.14], [9.29, 1.42, 2.16], [12.91, 5.55, 11.0], [1.0, 0.43, 3.9]]}}, "density": {"method": "The volume that VASP's r²SCAN+rVV10 gave after the learned potential's quench.", "known_error": "It was about 4% under the measured density in 32 chalcogenide glasses and films.", "g_per_cm3": 5.02}, "thermal_conductivity": {"method": "Calculated by the harmonic theory of Allen and Feldman, in r²SCAN+rVV10 without spin, by our plane-wave PAW DFT code. That relaxed the cell's atoms again at its volume, to 0.003 eV/Å, and found its force constants by perturbation theory, at 300 eV and Γ. They were interpolated to 4×4×4 wavevectors, with the long-ranged forces of the Born charges. A mode's diffusivity sums its couplings to the others by the heat flux, and we gave that sum's delta function a Gaussian's standard deviation of 0.35 meV, which is four spacings of the lower half of the modes. The modes have Bose–Einstein statistics, and the structure is frozen at every temperature. Anharmonicity, the long free paths of sound waves, any electrons' heat and a film's interfaces are left out.", "known_error": "It usually reads low, and it failed its check on changes. For about 35 chalcogenide glasses and films at room temperature, it gave a median of about 0.75 of the measured value, and 0.6 to 1.15 for eight in ten. Most bulk selenides read about 0.7, as did Ge₂Sb₂Te₅, the best-measured film, while one laboratory's films and two Te-rich glasses mostly read high. It followed the changes among bulk Ge–Ga–Se glasses, but among like tellurides it did worse than assuming none. Other temperatures are unchecked, and many such glasses soften or crystallise below 600 K.", "at_300_k_w_per_m_k": 0.169, "along_x_y_and_z_at_300_k_w_per_m_k": [0.167, 0.158, 0.182], "by_temperature_w_per_m_k": {"100 K": 0.152, "150 K": 0.162, "200 K": 0.166, "250 K": 0.168, "300 K": 0.169, "400 K": 0.17, "500 K": 0.171, "600 K": 0.171}}, "dielectric_response": {"method": "Perturbation theory in r²SCAN+rVV10 by our DFT code, on one shifted k-point, with the ions' part from the harmonic modes at Γ. One soft mode can dominate that part in a cell.", "known_error": "These weren't checked against measurements, and defect levels in a quenched cell's gap can inflate them. In 99 chalcogenide cells the electronic constant was a median 6% above that of a method in VASP, and the static one 9%. In this cell, the program warned that the k-points may be too few for this response.", "electronic_dielectric_constant": 11.5, "static_dielectric_constant": 37.2, "mean_born_charges_e": {"Ge": 2.15, "Sb": 2.46, "Se": -1.98}}, "run_times": ["r²SCAN+rVV10 relaxation, perturbation theory with a field and Allen–Feldman sums in our DFT code (104 atoms): 1,203 s on 16 vCPUs (AMD EPYC)."]}